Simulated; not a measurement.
{"formula": "CuAuAl4", "space_group": "P4/mmm", "property": "surface energy and work function", "of": {"face": "(0 0 1)", "termination": "half a plane of Au, with 2 Al at 1.59 Å beneath it as cut"}, "method": {"name": "r²SCAN on a slab", "program": "dft", "known_error": "In our r²SCAN tests, work functions were 0.2 eV too low on average and up to 0.7 (37 faces of 16 crystals), and five elements' mean surface energies within 21% of measurement; compounds' are untested."}, "notes": ["The surface stress is rough: in our test on one face of a metal, it went from 0.8 to 1.9 N/m with the mesh and the thickness.", "The cut leaves half of one plane on each side, and a face that ends in a whole plane can have very different values.", "The cut breaks 23.6 Au–Al (2.61 Å) and 11.8 Al–Al (3.19 Å) bonds per nm², for the two new faces together.", "The slab is bare and stoichiometric. A learned potential (PET-OMat) chose its cut and starting positions, from which r²SCAN relaxed it. A reconstruction may have been missed, and no other thickness was tried.", "The values leave out spin–orbit coupling."], "structure": {"cell": {"a": 4.121, "c": 5.977}, "sites": [["Cu", "1a", 0, 0, 0], ["Au", "1d", 0.5, 0.5, 0.5], ["Al", "4i", 0, 0.5, 0.2333]], "relaxed_in": "r²SCAN", "starting_structure": "a calculated one from the Alexandria database", "slab": {"atoms": 36, "thickness_A": 17.9, "surface_cell": {"a": 5.83, "b": 5.83, "gamma": 90.0}}}, "values": {"surface_energy_J_per_m2": 1.51, "work_function_eV": 4.35, "tensile_surface_stress_averaged_over_directions_N_per_m": 0.0, "outer_atoms_move_out_from_slab_middle_A": {"Au": -0.37}}, "ground_state": {"method": "r²SCAN", "program": "dft", "energy_above_hull_meV_per_atom": 5, "magnetic_order": "none"}, "notes_on_the_results": {"notes": ["Another cut of this face gives 1.61 J/m², as the mean of its two sides."]}, "run_times": {"this_property": ["The learned potential PET-OMat, first guess at the structure, which DFT may not use (6 atoms): 10 s on 4 vCPUs (AMD EPYC).", "The learned potential PET-OMat, screening and relaxations of candidate slabs, 3 runs (at most 112 atoms): from 51 s (1 face) to 3.9 min (13 faces) on 16 vCPUs (AMD EPYC), summing to 5.8 min.", "r²SCAN relaxation in a fixed cell, 5 runs (cell with vacuum): from 15 s (18 atoms, 81 k-points, 4 steps) to 79 s (48 atoms, 36 k-points, 4 steps) on 16 vCPUs (Intel Xeon), summing to 3.3 min.", "r²SCAN single point, 7 runs: from 12 s (12 atoms, 1,120 k-points) to 70 s (48 atoms, 70 k-points, cell with vacuum) on 16 vCPUs (Intel Xeon), summing to 4.4 min.", "r²SCAN single point, 3 runs (6 atoms): from 16 s (2,156 k-points) to 60 s (2,240 k-points) on 4 vCPUs (Intel Xeon), summing to 2.0 min.", "Together these used 3.7 vCPU-hours.", "These runs were for 5 cuts of its faces together."]}}